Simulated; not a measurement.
{"step": "MoF5* → MoF4* + F*", "face": "Mo(321)", "about": "Part of a network of reactions for the thermal atomic layer deposition of Mo on itself. The slab was cut from the crystal at rev-vdW-DF2's lattice (a = 3.149 Å), and is 8.2 Å thick, with its lowest 45% of atoms held. It has narrow (110) terraces, between close-packed steps. In rev-vdW-DF2's tests of this slab with Cl, CO and an adatom, a finer k-mesh than the energies' moved an energy of adsorption by up to 0.02 eV (0.9%), a wider cell (where the site was the same) by 0.010 eV (0.5%), and more held layers by 0.007 eV (0.4%), where the percentages are of those energies' mean size.", "method": "Plane-wave PAW DFT in our DFT code. rev-vdW-DF2 made the structures and vibrations, from starts that learned potentials proposed, and r²SCAN+rVV10, optB88-vdW and RPBE are single points on those structures. optB88-vdW is close kin to rev-vdW-DF2, so their agreement shows little, and RPBE has no dispersion, so it binds large fragments too weakly. A star marks what is adsorbed. Each fragment is alone in its cell on a clean face, where a film that grows is crowded and rough. Energies are electronic, with no zero-point energy unless they say so. The slab is Mo66, with its lowest 30 atoms held, in a cell of 1.11 nm² by 25 Å, with a dipole correction. Its k-mesh is 2×2 shifted for structures and 3×3 for energies, which are extrapolated from a Gaussian smearing of 0.2 eV. Each energy had a search for lower electronic states. rev-vdW-DF2's also tested for a magnet, and the other methods have spin only where it found one. Wavenumbers are with the slab held still, so by the reduced mass the stretch of a bond to one of its atoms is too low, by up to about half where that atom is much the lighter. Reactants and products are each at their lowest found, and apart, from runs that aren't among those timed here. For a metal complex that any cycle doses, a whole silane, H2, O2, O3 and N2O, that is only among the forms in which it lands from the gas. Free molecules and solids were relaxed in rev-vdW-DF2 too, in cells and meshes of their own, and each method has one cutoff for them and the slab. Atoms count as bonded within 1.22 times the sum of their covalent radii plus 0.1 Å, and hollows of different stacking aren't told apart.", "search": "The learned potential PET-MAD began 18 scans and 40 guesses with the bonds half made, and refined the lowest, which it also tried at 24 other places. Another learned potential climbed from 32 copies of the lowest tops. DFT tried 4 of the lowest paths, and a lower one may exist. Moves between sites and conformers are taken to be faster than the step. One calculator jumped between all these structures, which is the likely cause of any warning on its trajectory's energy.", "known_errors": ["Against 15 barriers of small molecules on Ru, Rh, Ir and NiAl, derived from measurements (three are those of functionals that match molecular beams, one of them RPBE), the mean absolute error was 0.41 eV (46% of the mean size) in rev-vdW-DF2, 0.50 (55%) in r²SCAN+rVV10, 0.35 (39%) in optB88-vdW and 0.16 (18%) in RPBE. On average rev-vdW-DF2 put the 7 from the gas 0.56 eV (77%) too low, the 5 splittings on the surface 0.29 eV (31%) too low and the 3 recombinations 0.28 eV (22%) too high. In rev-vdW-DF2, 29 differences between them of over 0.2 eV (0.87 on average) were 58% off, and 86% had the right sign. So rev-vdW-DF2 missed our pass mark (0.2 eV and 25%, with differences under 50% off and 85% right in sign). RPBE met it. Trends between faces are barely tested. No measured case had a halogen, a precursor or a large ligand, or was on Mo or a silicide.", "In all 26 whole reactions that were checked against tabulated enthalpies (of metal halides, carbonyls and RuO₄), all four methods put the way from the gaseous precursor to the film too far uphill, by a mean 1.6 to 1.9 eV a molecule (47% to 57% of the mean size). Their spread doesn't show this error, and how it's shared among the steps is unknown.", "A random 162 steps were searched again on PET-MAD alone, about three times as hard and from another seed. In rev-vdW-DF2 its top was over 0.1 eV lower (about 14% of a typical barrier) in 24, and that much higher in 11. Only 10 of the lower ones were converged saddles that lead to the products, and those were at most 0.5 eV lower.", "As a test of the program alone, VASP made r²SCAN+rVV10 single points on the same structures for 1099 steps of smaller fragments without spin. Its barriers differed from our DFT code's by a mean 0.004 eV (0.6% of their mean size), and by at most 0.03."], "outcome": "The top is a saddle that was converged on DFT's forces, with a negative curvature along its mode. DFT relaxations from its two sides gave the structures before and after it. Those could stop at 0.05 eV/Å, so either may be a shelf and no true minimum.", "top_above_the_reactants_eV": {"rev-vdW-DF2": 0.03, "r²SCAN+rVV10": 0.01, "optB88-vdW": 0.01, "RPBE": 0.02, "range": "0.02 eV, of values near zero (0.02 eV without RPBE)"}, "top_above_the_free_molecule_eV": {"rev-vdW-DF2": -4.71, "r²SCAN+rVV10": -5.24, "optB88-vdW": -4.79, "RPBE": -3.23, "range": "2.01 eV, 45% of their mean size (0.53 eV without RPBE)", "signs": "agree"}, "reaction_energy_eV": {"rev-vdW-DF2": -1.45, "r²SCAN+rVV10": -1.57, "optB88-vdW": -1.43, "RPBE": -1.4, "range": "0.17 eV, 12% of their mean size (0.14 eV without RPBE)", "signs": "agree"}, "rates": {"about": "By transition-state theory, at kT/h over the highest in free energy of the top and the two sides, with no tunnelling, diffusion or count of equivalent paths. Where two fragments meet, a constant is per site, and is to be multiplied by both coverages. The adsorbate's atoms vibrate harmonically on a rigid slab, with imaginary modes and those under 50 cm⁻¹ raised to that, which understates the entropy of what is loosely bound.", "°C": [200, 300, 400], "forward": {"rev-vdW-DF2_zero_point_change_to_the_top_eV": -0.02, "rev-vdW-DF2_prefactor_over_the_top_at_300_°C_per_s": "2.8e+12", "log10_rate_constant_per_s": {"rev-vdW-DF2": [12.3, 12.4, 12.4], "r²SCAN+rVV10": [12.5, 12.5, 12.5], "optB88-vdW": [12.5, 12.5, 12.5], "RPBE": [12.4, 12.4, 12.4], "range": [0.2, 0.1, 0.1], "range_without_RPBE": [0.2, 0.1, 0.1]}}, "backward": {"rev-vdW-DF2_zero_point_change_to_the_top_eV": 0.0, "rev-vdW-DF2_prefactor_over_the_top_at_300_°C_per_s": "2.7e+12", "log10_rate_constant_per_s": {"rev-vdW-DF2": [-3.3, -0.6, 1.4], "r²SCAN+rVV10": [-4.4, -1.4, 0.6], "optB88-vdW": [-3.0, -0.3, 1.6], "RPBE": [-2.7, 0.0, 1.8], "range": [1.7, 1.4, 1.2], "range_without_RPBE": [1.4, 1.1, 1.0]}}, "from_the_gas": {"about": "Of an ideal gas that is trapped at every collision, and then either leaves or takes this step, on 15 sites a nm².", "collisions_per_site_and_s_at_10_Pa": [5800.0, 5300.0, 4900.0], "log10_chance_per_collision": {"rev-vdW-DF2": [0.0, 0.0, 0.0], "r²SCAN+rVV10": [0.0, 0.0, 0.0], "optB88-vdW": [0.0, 0.0, 0.0], "RPBE": [0.0, 0.0, 0.0], "range": [0.0, 0.0, 0.0], "range_without_RPBE": [0.0, 0.0, 0.0]}}}, "in_rev-vdW-DF2": {"apart": {"MoF5*": "Mo to 6 Mo; F to 1 Mo (×4)", "MoF4*": "Mo to 6 Mo; F to 1 Mo (×4)", "F*": "F to 2 Mo"}, "along_the_path": {"before": {"eV_against_the_top_on_the_structures_mesh": -0.02, "parting_Mo1–F2_Å": 2.12, "bonded": "Mo to 6 Mo; F to 1 Mo (×4)"}, "top": {"eV_against_the_top_on_the_structures_mesh": 0.0, "parting_Mo1–F2_Å": 2.24, "bonded": "Mo to 6 Mo; F to 1 Mo (×4)"}, "after": {"eV_against_the_top_on_the_structures_mesh": -1.01, "parting_Mo1–F2_Å": 4.32, "bonded": "Mo to 5 Mo; F to 2 Mo; F to 1 Mo (×4)"}}, "at_the_top": {"bonds_to_the_slab_Å": {"Mo1–Mo(s)": [2.69, 2.81, 2.89, 3.09, 3.22, 3.25], "F2–Mo(s)": [2.08], "F4–Mo(s)": [2.09], "F5–Mo(s)": [2.11], "F6–Mo(s)": [2.0]}, "own_bonds_Å": {"Mo1–F2": 2.24, "Mo1–F3": 1.89, "Mo1–F4": 2.1, "Mo1–F5": 2.07, "Mo1–F6": 2.21}, "bader_charge_e": -1.77, "bader_charges_e": {"Mo1": 1.52, "F2": -0.69, "F3": -0.58, "F4": -0.68, "F5": -0.68, "F6": -0.66}, "work_function_eV": {"clean": 4.45, "with_it": 5.41}, "d_band_centre_of_the_bonded_atoms_when_clean_eV": -0.2, "largest_move_of_a_slab_atom_Å": 0.16, "wavenumbers_cm-1": "39i 65 99 115 140 171 183 189 204 219 261 339 351 397 415 439 473 603", "structure_Å": "Mo1 0.00 0.00 1.18; F2 0.37 -2.16 1.67; F3 0.16 0.15 3.06; F4 -0.38 2.06 1.35; F5 2.07 -0.03 1.30; F6 -2.10 0.19 1.84; Mo(s) -1.00 0.36 -1.51; Mo(s) 1.00 -1.48 -1.50; Mo(s) 1.99 0.87 -0.61; Mo(s) -0.02 2.72 -0.59; Mo(s) -2.86 -0.42 0.09; Mo(s) -0.94 -2.26 0.06"}}, "doubts": ["Some of these results are doubtful; see the notes after them."], "notes_on_the_results": {"doubts": ["On PET-MAD the molecule broke as it landed in 88 of 112 tries, so it probably also has a faster way to split than this one."]}, "run_times": ["a search for a fragment's poses with the learned potential PET-MAD (72 atoms): 661 s on 16 vCPUs (AMD EPYC).", "a search for a step's saddles with the learned potential PET-MAD (72 atoms): 619 s on 16 vCPUs (AMD EPYC).", "rev-vdW-DF2 search for a saddle and its ends in our DFT code, with the learned potential PET-MAD choosing the steps, 2 runs (72 atoms): 724 to 5,947 s each on 16 vCPUs (Intel Xeon).", "rev-vdW-DF2 relaxation of a slab in our DFT code (66 atoms): 29 s on 16 vCPUs (AMD EPYC).", "rev-vdW-DF2 single point on a slab in our DFT code, with a search for lower electronic states, 3 runs (66 to 72 atoms): 16 to 537 s each on 16 vCPUs (AMD EPYC, Intel Xeon).", "r²SCAN+rVV10 single point on a slab in our DFT code, with a search for lower electronic states, 2 runs (66 to 72 atoms): 117 to 162 s each on 16 vCPUs (AMD EPYC).", "optB88-vdW single point on a slab in our DFT code, with a search for lower electronic states, 2 runs (66 to 72 atoms): 36 to 51 s each on 16 vCPUs (AMD EPYC).", "RPBE single point on a slab in our DFT code, with a search for lower electronic states, 2 runs (66 to 72 atoms): 34 to 88 s each on 16 vCPUs (AMD EPYC, Intel Xeon).", "searches for saddles and their ends with a learned potential, and not DFT (72 atoms): 30 s on one shared H100.", "rev-vdW-DF2 force constants of an adsorbate by finite differences in our DFT code (72 atoms): 497 s on 16 vCPUs (AMD EPYC)."]}